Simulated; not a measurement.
{"formula": "Sm2Ru3Sn5", "space_group": "I-43m", "property": "Mössbauer parameters", "of": {"nucleus": "99Ru"}, "method": {"name": "r²SCAN", "program": "our DFT code", "known_error": "In our tests its isomer shifts missed 11 measured ones by 0.06 mm/s on average, of a range of 1.9."}, "notes": ["The parameters are for atoms at rest. Velocities are for the γ ray of 89.4 keV. The coupling is eQVzz, for the excited level's tabulated quadrupole moment Q of +231 mb (Stone, IAEA, INDC(NDS)-0833, 2021).", "The hyperfine field rests on the calculated magnetic order, leaves out its orbital and dipolar parts, which can be as large, and isn't given as a value. In our tests on two oxides, with parallel spins, it was 0.9 and 2.9 times the measured one.", "The isomer shift is against Ru metal, from the density at the nucleus by a straight line that is fitted to the measured shifts of 11 sites. Four of those are complex ions, which we calculated in salts of our own choice. We haven't compared this nucleus's calculated couplings with measured ones. Any hyperfine field from the 4f moments of Sm is left out.", "Spin–orbit coupling is left out, which can move the gradients at and beside Sn. In our tests it moved some heavy elements' by next to nothing, and Bi's in Bi₂Se₃ by over half.", "The gradients are those of the magnetic state, whose order, uneven filling of the orbitals or slight distortion can give a site a gradient or an asymmetry that the structure's symmetry forbids.", "The remaining notes are on the crystal's structure and ground state.", "Sm is calculated as trivalent, with its 4f electrons held in the core, so their moment and levels are left out. Its PAW file is pslibrary's, regenerated with an added f projector that was set by agreement with VASP.", "The ground state's values with spin–orbit coupling are our DFT code's without it, plus the changes that VASP finds in r²SCAN, since our DFT code can't add it with our PAW files that hold 4f electrons in the core."], "caution": "The crystal's structure or ground state is in some doubt; see the notes after the results.", "values": {"sites": {"Ru": {"isomer_shift_mm_per_s": -0.55, "quadrupole_coupling_mm_per_s": 0.5, "Vzz_1e21_V_per_m2": 6.45, "asymmetry": 0.68, "Vzz_axis": "along ⟨110⟩", "contact_hyperfine_field_T": null}}}, "structure": {"cell": {"a": 9.502}, "sites": [["Sm", "8c", 0.1999, 0.1999, 0.1999], ["Ru", "12e", 0.3497, 0, 0], ["Sn", "8c", 0.3841, 0.3841, 0.3841], ["Sn", "12d", 0.25, 0.5, 0]], "relaxed_in": "r²SCAN", "starting_structure": "a calculated one from the Open Quantum Materials Database"}, "ground_state": {"method": "r²SCAN", "program": "our DFT code", "energy_above_hull_meV_per_atom": 7, "magnetic_order_without_4f_moments": "ferromagnetic", "kind_of_order_is_decided_in_this_method": false}, "notes_on_the_results": {"notes": ["At Ru the calculation gives a contact hyperfine field of −1.7 T, counted as positive along the crystal's net spin moment.", "By Löwdin's projections, Ru's d orbitals hold 7.58 electrons, and dxy + dx²−y² − (dxz + dyz)/2 − dz² is +0.12, with z along the axis of Vzz. These counts move charge from anions to cations, so they compare only between sites with like neighbours, and to about 0.03 electron. A positive imbalance makes Vzz more positive, but uneven p orbitals, which aren't counted, often outweigh it.", "The remaining notes are on the crystal's structure and ground state.", "Learned potentials relaxed some other structures of this formula and put them higher, and DFT didn't calculate them, so one may still be lower.", "The magnetic order is undecided, since the lowest states are too close to rank with confidence. DFT often gives a metal weak moments, outside its 4f shells, that the real one lacks, so this one's may not be real. In the real crystal, ordered 4f spins can induce such weak moments, and set their order."]}, "run_times": {"this_property": ["Our DFT code, r²SCAN single point with electric field gradients, 2 runs (20 atoms, spin-polarised): 68 s (6×6×6 k-mesh) and 2.0 min (8×8×8 k-mesh) on 16 vCPUs (AMD EPYC).", "Our DFT code, r²SCAN single point (20 atoms, 6×6×6 k-mesh, spin-polarised): 80 s on 16 vCPUs (AMD EPYC).", "Together these used 72 vCPU-minutes."]}}